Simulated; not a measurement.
{"material": "amorphous SiO₂/largely crystalline HfO₂ with an oxide layer of 50% Nb and 50% Sc", "family": "dipole layers between amorphous silica and largely crystalline hafnia", "design": {"dopant": "Sc", "codopant": "Nb", "share": 50}, "added_cations_1e14_per_cm2": {"Nb": 3.63, "Sc": 3.63}, "method": "Learned potentials made this structure. NEP89 quenched the two films, and PET-MAD relaxed them, and then, with every mass set to 25 u, melted the middle of the stack at 5000 K, held it at 3200 K for 4.5 ps, cooled it to 1400 K in 9 ps and then to 100 K, and relaxed it. r²SCAN at 500 eV (PAW, Γ point, dipole correction) then relaxed it for up to 12 steps, towards 0.12 eV/Å. Atoms tagged 0 stayed where the potentials put them, and those tagged 2 moved as one body. The undoped stacks' and crystalline oxides' values were calculated beforehand in the DFT code, with the same PAW files. A threshold shift is the vacuum step of a blank, which is the same stack with a layer of HfO₂, less this stack's.", "check_against_measurements": "This method missed its check: for six elements, differences between mean shifts were 0.32 V off, where 0.25 was allowed and predicting no change gives 0.44. That supports a large change's direction, and not its size. The other quantities are unchecked. No measured shift was compared for Nb. Measured with Sc alone, in other stacks: −0.05 V for a whole film of its oxide, with fixed charge taken out (Adachi et al., ECS Transactions 11(4), 157, 2007).", "limits": "There is no silicon channel, gate metal or fixed charge, and the layer was put at the interface by hand. The potentials have no explicit long-range electrostatics. PET-MAD's energies favour large dipoles more than r²SCAN's do, so it probably exaggerates differences between layers. The slab's free faces can set its gap. The melt's height is fixed by an assumed volume for each oxide, which the added thickness mostly repeats.", "note": "This is one small glass. Its step scatters from glass to glass by 0.6 to 1.2 V, depending on the layer, so only the mean of many is a prediction. A state's shares are as the DFT code divides it among the atoms, and another division would give other shares.", "zero_of_the_shifts": "The blank only adds HfO₂ to HfO₂, which should shift nothing, yet its vacuum step lies 0.26 ± 0.05 V from that of the stack with no layer, for an unknown cause. So the zero of these shifts is unsure by about that much, and those from the blank were mostly more negative than the measured ones. This layer's mean shift is negative from the blank and positive from the stack with no layer, so the calculation doesn't show which way it moves a threshold.", "threshold_shift_of_all_cells_V": {"mean": -0.1, "standard_error": 0.065, "cells": 128, "mean_from_the_stack_with_no_layer": 0.164}, "r2SCAN": {"vacuum_step_hafnia_less_silica_eV": -1.914, "slab_gap_eV": 3.287, "highest_filled_state_shares": {"O": 0.96, "Si": 0.02, "Hf": 0.0, "Sc": 0.02, "Nb": 0.0}, "lowest_empty_state_shares": {"O": 0.3, "Si": 0.0, "Hf": 0.06, "Sc": 0.03, "Nb": 0.61}, "threshold_shift_V": 0.563, "largest_force_left_eV_per_angstrom": 0.226, "dopants": {"Nb": {"effective_coordination_number": 4.22, "oxygen_bond_angstrom": 1.901, "share_of_its_oxygens_on_Si": 0.12, "share_of_its_oxygens_on_Hf": 0.62}, "Sc": {"effective_coordination_number": 4.78, "oxygen_bond_angstrom": 2.06, "share_of_its_oxygens_on_Si": 0.5, "share_of_its_oxygens_on_Hf": 0.25}}, "Si_O_Si_bridges": 43, "oxygens_on_one_Si": 10, "O_O_bonds": 0}, "structure_from_the_learned_potentials": {"cell_angstrom": [10.5, 10.5, 29.0], "elements": "O O O O Si O O Si O Si O Si O O O O O Si Si O O Si Si Si O Si O O O Si O O O Si Si O O O Si O Si O O Si O Si O O Si O O O O O Si O O O O O O Si O Si Si O O O Si O O Si O O Hf O O O O O Hf O Hf Hf O O O Hf Hf O Hf Hf O O Hf Hf O O O O O O O O O Hf O O Hf Hf O O O O O O O Hf O O O Hf Hf Hf O Hf Hf O O O Hf O O O Hf O O O Hf O Hf O Hf O O O O O O Sc O O O O Nb O Nb O Nb Sc Sc O O O O O Sc Nb", "tags": "111010101100111010101010011111110101000001110000000000011001110011110001112212122212112122222111111122121221212212112121112111222212211221112122111111111111111111111111", "positions_angstrom": [[2.658, 5.651, 11.374], [7.661, 8.477, 9.525], [9.584, 2.234, 11.977], [5.884, 2.443, 5.519], [0.545, 2.393, 11.312], [0.564, 1.267, 5.434], [7.058, 2.68, 12.061], [8.22, 1.629, 8.319], [8.694, 6.171, 9.62], [4.068, 5.37, 10.553], [4.979, 0.571, 7.284], [3.121, 4.092, 7.702], [8.164, 0.066, 11.357], [0.43, 8.852, 9.85], [10.355, 5.978, 11.669], [8.508, 2.124, 5.279], [0.774, 9.345, 12.867], [9.2, 8.319, 5.896], [1.354, 7.864, 8.997], [8.0, 7.351, 5.29], [5.5, 0.918, 9.846], [5.835, 0.018, 8.537], [7.58, 8.999, 11.1], [1.862, 1.843, 8.796], [3.276, 1.653, 5.65], [4.33, 7.804, 9.082], [8.333, 2.148, 9.806], [3.483, 4.787, 9.135], [0.914, 3.851, 10.745], [1.133, 5.476, 10.784], [7.73, 5.239, 11.896], [1.051, 6.273, 9.346], [7.012, 6.582, 7.567], [8.796, 6.308, 11.267], [3.934, 6.487, 6.188], [2.844, 8.156, 9.584], [9.583, 1.3, 7.516], [5.411, 6.386, 5.494], [4.66, 1.943, 6.468], [0.157, 7.94, 5.247], [6.974, 6.236, 5.966], [3.02, 10.106, 14.549], [3.15, 1.979, 9.787], [6.516, 4.219, 12.304], [1.915, 0.639, 7.704], [9.534, 1.0, 5.912], [1.792, 3.168, 7.834], [2.84, 7.321, 5.329], [8.152, 7.243, 8.527], [7.395, 0.229, 8.131], [2.162, 9.77, 5.443], [4.149, 7.168, 7.63], [7.429, 4.682, 5.647], [3.195, 5.057, 6.414], [1.643, 8.293, 5.826], [3.322, 10.184, 11.051], [4.894, 6.72, 10.148], [9.048, 9.944, 5.645], [7.467, 2.858, 7.561], [8.477, 7.813, 11.797], [4.579, 1.385, 12.267], [8.168, 1.712, 11.352], [4.41, 3.12, 7.558], [1.981, 0.748, 6.059], [4.138, 1.093, 10.757], [0.695, 1.448, 9.921], [5.286, 9.052, 8.829], [7.338, 0.542, 16.574], [7.337, 3.072, 5.953], [9.196, 7.953, 7.499], [1.437, 8.235, 7.423], [0.193, 9.164, 14.342], [4.24, 5.843, 19.594], [0.463, 8.666, 20.13], [2.256, 0.496, 23.325], [0.503, 6.894, 23.75], [6.209, 5.819, 17.172], [2.259, 9.743, 21.741], [5.776, 2.876, 18.401], [5.757, 9.75, 21.738], [9.255, 0.497, 23.323], [5.756, 7.223, 21.938], [9.332, 9.864, 19.613], [5.756, 0.5, 23.322], [7.352, 5.825, 19.671], [7.374, 0.553, 19.438], [5.756, 1.973, 21.932], [7.678, 2.043, 18.01], [7.507, 8.337, 22.221], [7.507, 4.454, 23.695], [5.756, 5.749, 23.326], [0.507, 3.082, 22.223], [4.007, 4.454, 23.698], [0.565, 3.392, 20.09], [7.611, 7.327, 18.231], [0.534, 2.028, 18.55], [3.981, 0.668, 19.948], [3.908, 3.334, 20.057], [0.642, 5.448, 16.355], [3.041, 6.002, 15.072], [0.506, 4.452, 23.695], [9.257, 7.218, 21.929], [0.474, 0.673, 20.014], [7.509, 6.897, 23.748], [7.7, 8.534, 19.995], [7.507, 3.086, 22.221], [2.256, 7.215, 21.935], [7.224, 3.25, 16.297], [4.005, 8.335, 22.225], [9.223, 4.711, 19.569], [7.506, 9.704, 23.696], [0.505, 9.702, 23.692], [7.618, 3.332, 20.059], [2.256, 1.965, 21.934], [5.746, 8.404, 18.381], [7.339, 8.438, 16.461], [4.004, 6.895, 23.753], [5.829, 4.506, 19.651], [9.257, 1.968, 21.934], [0.61, 5.86, 19.514], [4.998, 0.325, 17.694], [2.35, 4.742, 19.588], [4.005, 3.086, 22.223], [3.898, 7.448, 18.313], [4.302, 8.212, 16.34], [2.131, 9.881, 19.634], [2.256, 5.746, 23.327], [5.756, 4.501, 21.74], [4.005, 1.645, 23.749], [4.007, 9.704, 23.698], [3.892, 1.977, 18.412], [7.505, 1.647, 23.747], [9.254, 9.746, 21.738], [3.875, 8.606, 20.047], [5.659, 9.996, 19.654], [9.257, 4.495, 21.737], [0.506, 1.644, 23.753], [9.355, 3.254, 18.145], [0.542, 6.907, 17.776], [2.1, 8.409, 18.155], [9.256, 5.748, 23.321], [9.484, 8.563, 17.926], [0.507, 8.332, 22.22], [2.258, 4.494, 21.742], [1.497, 1.597, 12.347], [9.199, 8.764, 14.689], [2.563, 5.93, 17.806], [0.279, 0.145, 15.15], [6.156, 4.504, 13.909], [4.713, 9.881, 12.783], [3.84, 7.985, 13.231], [9.16, 6.054, 17.984], [2.203, 3.368, 18.037], [1.891, 3.045, 15.144], [3.082, 8.184, 14.818], [1.174, 8.101, 15.188], [5.904, 9.663, 16.349], [4.298, 3.78, 16.334], [5.968, 4.448, 15.845], [1.336, 10.002, 11.138], [1.788, 1.205, 14.301], [5.149, 4.488, 11.412], [9.514, 0.736, 17.941], [2.163, 0.822, 18.092], [6.112, 9.085, 11.712], [5.687, 9.965, 14.618], [8.987, 9.86, 16.302], [2.296, 4.638, 16.043]]}, "structure_after_r2SCAN": {"cell_angstrom": [10.5, 10.5, 29.0], "elements": "O O O O Si O O Si O Si O Si O O O O O Si Si O O Si Si Si O Si O O O Si O O O Si Si O O O Si O Si O O Si O Si O O Si O O O O O Si O O O O O O Si O Si Si O O O Si O O Si O O Hf O O O O O Hf O Hf Hf O O O Hf Hf O Hf Hf O O Hf Hf O O O O O O O O O Hf O O Hf Hf O O O O O O O Hf O O O Hf Hf Hf O Hf Hf O O O Hf O O O Hf O O O Hf O Hf O Hf O O O O O O Sc O O O O Nb O Nb O Nb Sc Sc O O O O O Sc Nb", "tags": "111010101100111010101010011111110101000001110000000000011001110011110001112212122212112122222111111122121221212212112121112111222212211221112122111111111111111111111111", "positions_angstrom": [[2.716, 5.61, 11.378], [7.733, 8.495, 9.475], [9.652, 2.233, 11.985], [5.884, 2.443, 5.519], [0.59, 2.254, 11.26], [0.564, 1.267, 5.434], [7.083, 2.59, 12.012], [8.22, 1.629, 8.319], [8.75, 6.153, 9.566], [4.114, 5.354, 10.531], [4.979, 0.571, 7.284], [3.121, 4.092, 7.702], [8.354, 0.03, 11.34], [0.36, 8.699, 9.826], [10.42, 5.879, 11.615], [8.508, 2.124, 5.279], [1.538, 8.819, 12.644], [9.2, 8.319, 5.896], [1.31, 7.753, 8.957], [8.0, 7.351, 5.29], [5.536, 0.969, 9.862], [5.835, 0.018, 8.537], [7.769, 8.98, 11.034], [1.862, 1.843, 8.796], [3.276, 1.653, 5.65], [4.303, 7.82, 9.079], [8.383, 2.14, 9.804], [3.506, 4.771, 9.134], [1.051, 3.735, 10.807], [1.209, 5.369, 10.765], [7.816, 5.161, 11.784], [1.118, 6.147, 9.303], [7.012, 6.582, 7.567], [8.882, 6.251, 11.203], [3.934, 6.487, 6.188], [2.785, 8.161, 9.587], [9.583, 1.3, 7.516], [5.411, 6.386, 5.494], [4.66, 1.943, 6.468], [0.157, 7.94, 5.247], [6.974, 6.236, 5.966], [3.534, 9.801, 14.275], [3.134, 1.972, 9.796], [6.604, 4.16, 12.19], [1.915, 0.639, 7.704], [9.534, 1.0, 5.912], [1.792, 3.168, 7.834], [2.84, 7.321, 5.329], [8.152, 7.243, 8.527], [7.395, 0.229, 8.131], [2.162, 9.77, 5.443], [4.149, 7.168, 7.63], [7.429, 4.682, 5.647], [3.195, 5.057, 6.414], [1.643, 8.293, 5.826], [3.556, 10.11, 10.908], [4.88, 6.734, 10.133], [9.048, 9.944, 5.645], [7.467, 2.858, 7.561], [8.59, 7.754, 11.745], [4.317, 1.421, 12.334], [8.265, 1.671, 11.339], [4.41, 3.12, 7.558], [1.981, 0.748, 6.059], [4.152, 1.121, 10.738], [0.649, 1.428, 9.815], [5.274, 9.06, 8.836], [7.944, 0.553, 16.069], [7.337, 3.072, 5.953], [9.196, 7.953, 7.499], [1.437, 8.235, 7.423], [0.881, 8.923, 14.089], [4.785, 5.942, 19.201], [1.113, 8.772, 19.574], [2.903, 0.602, 22.76], [1.151, 7.001, 23.184], [6.416, 5.58, 16.986], [2.907, 9.849, 21.175], [6.43, 3.013, 17.715], [6.404, 9.856, 21.172], [9.902, 0.604, 22.758], [6.404, 7.33, 21.373], [9.999, 9.981, 19.074], [6.403, 0.606, 22.756], [8.02, 5.943, 19.142], [7.995, 0.643, 18.894], [6.403, 2.08, 21.366], [8.354, 2.118, 17.466], [8.155, 8.443, 21.656], [8.154, 4.561, 23.129], [6.403, 5.856, 22.76], [1.155, 3.189, 21.658], [4.655, 4.56, 23.132], [1.198, 3.483, 19.551], [8.312, 7.5, 17.773], [1.154, 2.108, 18.017], [4.618, 0.767, 19.384], [4.558, 3.418, 19.426], [1.172, 5.295, 15.888], [3.609, 5.782, 14.612], [1.154, 4.559, 23.129], [9.904, 7.324, 21.363], [1.125, 0.768, 19.471], [8.157, 7.003, 23.182], [8.388, 8.645, 19.478], [8.154, 3.193, 21.655], [2.904, 7.322, 21.369], [7.949, 3.25, 15.727], [4.652, 8.441, 21.659], [9.869, 4.828, 18.999], [8.154, 9.811, 23.13], [1.152, 9.808, 23.126], [8.217, 3.435, 19.467], [2.904, 2.072, 21.368], [6.395, 8.457, 17.895], [7.934, 8.447, 15.957], [4.652, 7.002, 23.188], [6.457, 4.652, 19.021], [9.905, 2.075, 21.368], [1.228, 5.951, 18.933], [5.587, 0.363, 17.139], [2.948, 4.849, 19.058], [4.653, 3.192, 21.657], [4.567, 7.446, 17.833], [5.014, 8.061, 15.829], [2.803, 9.96, 19.066], [2.903, 5.852, 22.761], [6.403, 4.608, 21.174], [4.653, 1.752, 23.184], [4.655, 9.81, 23.133], [4.496, 2.078, 17.788], [8.152, 1.753, 23.181], [9.901, 9.852, 21.172], [4.537, 8.71, 19.516], [6.257, 10.11, 19.108], [9.904, 4.602, 21.171], [1.154, 1.75, 23.187], [10.002, 3.348, 17.612], [1.189, 6.978, 17.119], [2.794, 8.446, 17.651], [9.903, 5.855, 22.755], [10.112, 8.676, 17.41], [1.154, 8.438, 21.655], [2.906, 4.601, 21.176], [1.518, 1.25, 12.13], [9.843, 8.618, 14.31], [3.189, 5.974, 17.236], [0.972, -0.043, 14.746], [6.309, 4.45, 13.794], [4.888, 9.766, 12.58], [4.402, 7.759, 12.896], [9.786, 6.168, 17.406], [2.741, 3.456, 17.504], [2.303, 2.892, 14.68], [3.663, 7.832, 14.489], [1.721, 7.868, 15.113], [6.504, 9.691, 15.841], [4.705, 3.284, 15.91], [6.378, 4.154, 15.673], [1.577, 9.754, 10.952], [2.53, 1.079, 13.837], [5.224, 4.444, 11.33], [10.145, 0.83, 17.385], [2.791, 0.91, 17.532], [6.281, 9.08, 11.519], [6.21, 10.1, 14.152], [9.604, 9.921, 15.762], [2.757, 4.447, 15.588]]}, "run_times": ["melt and quench of 2 cells with the learned potential PET-MAD, 64 runs (168 atoms): 2,104 to 5,550 s each on 4 vCPUs (AMD EPYC, Intel Xeon).", "r²SCAN relaxation, 128 runs (168 atoms): 101 to 1,248 s each on 16 vCPUs (AMD EPYC, Intel Xeon).", "HSE06 single point, 4 runs (168 atoms): 422 to 907 s each on 16 vCPUs (AMD EPYC, Intel Xeon)."]}